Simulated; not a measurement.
{"formula": "Cr2MnAl", "space_group": "P4mm", "property": "electric field gradients and quadrupole couplings", "method": {"name": "r²SCAN", "program": "dft", "known_error": "In our tests on 74 crystals, none a known magnet or with a U, 83 quadrupole couplings lay typically 10% from the measured ones, but small ones can be far off, and in four salts with nearly degenerate d orbitals Fe's Mössbauer splittings were mostly 1.6 to 3 times too large."}, "notes": ["The gradients are for atoms at rest. Vzz is the tensor's principal value of largest size. A coupling is the size of eQVzz/h, for the isotope's tabulated quadrupole moment Q (Stone, IAEA, INDC(NDS)-0833, 2021). A site's number counts its element's sites in the structure's order.", "The gradients are those of the magnetic state, whose order, uneven filling of the orbitals or slight distortion can give a site a gradient or an asymmetry that the structure's symmetry forbids. Where it makes a site's atoms differ, the largest is given. An NQR line leaves out the hyperfine field of that order, which would split it.", "The remaining notes are on the crystal's structure and ground state.", "r²SCAN puts the magnetic metals Cr, Fe and Co too low in energy beside many of their compounds, so one that has been made can seem unstable, most of all where that element is among its competing phases.", "r²SCAN can give a metal moments that are too large, or that the real one lacks, and can choose the wrong order.", "r²SCAN's large moments on Cr made several metals' volumes over 5% too large in our tests."], "caution": "Some of these results are doubtful; see the notes after them.", "values": {"sites": {"Cr1": {"Vzz_1e21_V_per_m2": -1.13, "asymmetry": 0.0, "isotope": "53Cr", "quadrupole_coupling_size_MHz": 4.1, "highest_NQR_line_MHz": 2.05}, "Cr2": {"Vzz_1e21_V_per_m2": -0.79, "asymmetry": 0.0, "isotope": "53Cr", "quadrupole_coupling_size_MHz": 2.85, "highest_NQR_line_MHz": 1.43}, "Mn": {"Vzz_1e21_V_per_m2": -2.44, "asymmetry": 0.0, "isotope": "55Mn", "quadrupole_coupling_size_MHz": 19.5, "highest_NQR_line_MHz": 5.84}, "Al": {"Vzz_1e21_V_per_m2": -0.6, "asymmetry": 0.0, "Vzz_axis": "along c (towards a neighbouring Cr)", "isotope": "27Al", "quadrupole_coupling_size_MHz": 2.14, "highest_NQR_line_MHz": 0.643}}}, "structure": {"cell": {"a": 3.036, "c": 5.8}, "sites": [["Cr", "1a", 0, 0, 0], ["Cr", "1b", 0.5, 0.5, 0.2381], ["Mn", "1a", 0, 0, 0.4871], ["Al", "1b", 0.5, 0.5, 0.7419]], "relaxed_in": "r²SCAN", "starting_structure": "a calculated one from the Alexandria database"}, "ground_state": {"method": "r²SCAN", "program": "dft", "energy_above_hull_meV_per_atom": 72, "magnetic_order": "ferrimagnetic"}, "notes_on_the_results": {"notes": ["By Löwdin's projections, Al's p orbital along the axis of Vzz holds 0.96 electrons, and the two across it 0.84 each on average. These counts move charge from anions to cations, so they compare only between sites with like neighbours, and to about 0.03 electron. In our tests an imbalance of under 0.2 electron followed the gradient poorly.", "At Cr1, Cr2 and Mn, a coarser mesh of k-points may change the gradient by up to a quarter, or by 0.04 × 10²¹ V/m² where it is small."]}, "run_times": {"this_property": ["r²SCAN single point with electric field gradients, 2 runs (4 atoms, spin-polarised): 25 s (7,200 k-points) and 55 s (18,772 k-points) on 16 vCPUs (AMD EPYC).", "r²SCAN single point (4 atoms, 3,872 k-points, spin-polarised): 70 s on 4 vCPUs (AMD EPYC).", "Together these used 26 vCPU-minutes."]}}